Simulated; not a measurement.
{"formula": "C16H20N4O4", "space_group": "P-1", "property": "spin–orbit splittings at the band edges", "method": {"name": "r²SCAN with spin–orbit coupling", "program": "dft", "known_error": "In our tests on 11 semiconductors with no atom heavier than tellurium, r²SCAN's split-off energies were typically 5% under the measured ones (in Carrier and Wei, arXiv:cond-mat/0403409), while its gaps are usually too narrow, and its spin splittings have had only one test against measurement (Sakano et al., arXiv:1205.3005)."}, "notes": ["The bands, and so the gap, were made self-consistent with spin–orbit coupling, with no atom moved.", "The crystal has an inversion, which with time reversal keeps every level twofold, so no band's spins are split.", "Coordinates of k are in the reciprocal axes of the conventional cell.", "The remaining notes are on the crystal's structure and ground state.", "In a crystal of molecules, the gap in r²SCAN+rVV10 was typically 35 to 45% narrower than by G₀W₀ in our tests."], "values": {"r²SCAN_gap_without_the_coupling_eV": 3.35, "r²SCAN_gap_with_the_coupling_eV": 3.35, "valence_top_at": "near k = (0.02, 0.04, −0.33)", "conduction_bottom_at": "near k = (0, 0.33, −0.25)", "valence_spin_splitting_meV": 0, "valence_spin_splitting_coefficient_α_eV_Å": 0, "conduction_spin_splitting_meV": 0, "conduction_spin_splitting_coefficient_α_eV_Å": 0}, "structure": {"cell": {"a": 6.682, "b": 6.912, "c": 9.575, "alpha": 108.84, "beta": 102.41, "gamma": 98.79}, "sites": [["C", "2i", 0.0248, 0.1528, 0.2211], ["C", "2i", 0.0534, 0.722, 0.3847], ["C", "2i", 0.0944, 0.7854, 0.5427], ["C", "2i", 0.0738, 0.2238, 0.3933], ["C", "2i", 0.2772, 0.2946, 0.4924], ["C", "2i", 0.3136, 0.0432, 0.1274], ["C", "2i", 0.304, 0.3549, 0.6497], ["C", "2i", 0.4529, 0.0747, 0.0314], ["H", "2i", 0.0505, 1.0161, 0.8265], ["H", "2i", 0.0899, 0.766, 0.8189], ["H", "2i", 0.1805, 0.7306, 0.3312], ["H", "2i", 0.2025, 0.4314, 0.9136], ["H", "2i", 0.2561, 0.8436, 0.6158], ["H", "2i", 0.2124, 0.3038, 0.1128], ["H", "2i", 0.2609, 0.6254, 0.0713], ["H", "2i", 0.4132, 0.3027, 0.4481], ["H", "2i", 0.4603, 0.41, 0.731], ["H", "2i", 0.4695, 0.2198, 0.0086], ["O", "2i", 0.2519, 0.4747, 0.0269], ["O", "2i", 0.2972, 0.8927, 0.1713], ["N", "2i", 0.1425, 0.3482, 0.7111], ["N", "2i", 0.2, 0.1878, 0.1596]], "relaxed_in": "r²SCAN+rVV10", "starting_structure": "a measured one from the Crystallography Open Database"}, "ground_state": {"method": "r²SCAN+rVV10", "program": "dft", "energy_above_hull_meV_per_atom": 172, "magnetic_order": "none"}, "notes_on_the_results": {"notes": ["Without the coupling, neither edge is a threefold level that lies clear of the other bands, so no split-off energy is given.", "The remaining notes are on the crystal's structure and ground state.", "Its volume ends 6% smaller than in the measured structure from which it began. The calculation leaves out thermal and zero-point expansion."]}, "run_times": {"this_property": ["r²SCAN single point, 2 runs (44 atoms): 5 s (36 k-points) and 19 s (120 k-points) on 16 vCPUs (Intel Xeon).", "r²SCAN single point with band energies, 2 runs (44 atoms, 36 k-points): 11 s (bands at 46 k-points) and 18 s (bands at 105 k-points) on 16 vCPUs (Intel Xeon).", "r²SCAN+SOC single point with band energies (44 atoms, 36 k-points, with a search for the band edges over many further k-points): 41 s on 16 vCPUs (Intel Xeon).", "Together these used 25 vCPU-minutes."]}}